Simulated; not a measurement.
{"formula": "C6H12O6", "space_group": "P-1", "property": "refractive index and optical absorption", "method": {"name": "r²SCAN+rVV10 by independent particles, moved to HSE06's gap, without excitons, local fields, phonons or spin–orbit coupling", "program": "dft", "known_error": "In our tests on three crystals of molecules or rare-gas atoms the refractive index was 6 to 9% too high, partly because their relaxed cells are denser than the measured ones."}, "notes": ["The onsets rest on HSE06's gap, which is too narrow in such crystals, and leave out excitons, which lower a real edge and so take back much of that error, or reverse it. In our two tests, that gap lay 0.3 and 0.4 eV above the measured edge of absorption.", "Coordinates of k are in the reciprocal axes of the conventional cell.", "The remaining notes are on the crystal's structure and ground state.", "In a crystal of molecules, the gap in r²SCAN+rVV10 was typically 35 to 45% narrower than by G₀W₀ in our tests."], "values": {"refractive_index_at_long_wavelengths": 1.58, "electronic_permittivity": 2.5, "refractive_index_at_589_nm": 1.59, "refractive_index_at_589_nm_by_polarisation": {"at 42° from b": 1.58, "at 23° from c": 1.59, "at 49° from b": 1.61}, "birefringence_at_long_wavelengths": 0.029, "birefringence_at_589_nm": 0.029, "abbe_number": 80, "onset_of_direct_absorption_at_1_per_μm_eV": 7.35, "onset_above_band_gap_eV": 0.28, "onset_of_direct_absorption_at_10_per_μm_eV": 8.49, "direct_absorption_at_589_nm_per_μm": 0, "efficiency_of_an_ideal_solar_cell_0.5_μm_thick_by_direct_absorption_percent": 0.0}, "structure": {"cell": {"a": 6.659, "b": 6.614, "c": 8.458, "alpha": 94.16, "beta": 100.94, "gamma": 97.83}, "sites": [["C", "2i", 0.0413, 0.1673, 0.4026], ["C", "2i", 0.1201, 0.8283, 0.4921], ["C", "2i", 0.2106, 0.0442, 0.4676], ["C", "2i", 0.2795, 0.4357, 0.9976], ["C", "2i", 0.3938, 0.6368, 0.0905], ["C", "2i", 0.4263, 0.2798, 0.9849], ["H", "2i", -0.0059, 0.3013, 0.0021], ["H", "2i", 0.0375, 0.9042, 0.7181], ["H", "2i", 0.0459, 0.7457, 0.3733], ["H", "2i", 0.1423, 0.3786, 0.2762], ["H", "2i", 0.2074, 0.4657, 0.8751], ["H", "2i", 0.2447, 0.581, 0.52], ["H", "2i", 0.2927, 0.8754, 0.193], ["H", "2i", 0.3002, 0.1203, 0.584], ["H", "2i", 0.2914, -0.0068, 0.959], ["H", "2i", 0.4528, 0.6101, 0.2167], ["H", "2i", 0.4726, 0.1317, 0.3905], ["H", "2i", 0.489, 0.2437, 0.1078], ["O", "2i", 0.1245, 0.354, 0.0787], ["O", "2i", 0.1318, 0.3711, 0.3902], ["O", "2i", 0.254, 0.783, 0.0899], ["O", "2i", 0.2831, 0.7254, 0.565], ["O", "2i", 0.3183, 0.0998, 0.8886], ["O", "2i", 0.3445, 0.0326, 0.3555]], "relaxed_in": "r²SCAN+rVV10", "starting_structure": "a measured one from the Crystallography Open Database"}, "ground_state": {"method": "r²SCAN+rVV10", "program": "dft", "energy_above_hull_meV_per_atom": 187, "magnetic_order": "none"}, "notes_on_the_results": {"notes": ["Every transition is moved up by 1.30 eV, which makes the least direct gap 7.16 eV, as in HSE06. The band gap in HSE06 is 7.07 eV, and without phonons nothing is absorbed between the two.", "The transition across r²SCAN+rVV10's least direct gap, at a point near k = (0.15, 0.25, −0.42), is weak: its Kane energy 2|p|²/m is 0.04 eV, as a mean over polarisations. The first transition at that point whose mean Kane energy is 1 eV or more lies 1.77 eV higher.", "Some polarisation reaches 1 per μm at 7.24 eV, and at 7.57 eV all of them do, a spread of 0.33 eV. The first polarisation lies at 36° from c and the last at 46° from a, 84° apart.", "The remaining notes are on the crystal's structure and ground state.", "Another structure of this formula, a measured one (COD 5000199) in space group P2_12_12_1, made of separate C₃H₆O₃ molecules, lies 37 meV per atom below the crystal."]}, "run_times": {"this_property": ["HSE06 single point with band energies (48 atoms, 18 k-points, bands at 8 k-points): 21 s on 16 vCPUs (Intel Xeon).", "r²SCAN+rVV10 single point with independent-particle optics (48 atoms, 60 k-points, 177 bands, k·p interpolation between the k-points): 30 s on 16 vCPUs (AMD EPYC).", "r²SCAN+rVV10 single point with independent-particle optics (48 atoms, 60 k-points, 1 k-point for the optics, 76 empty bands): 23 s on 16 vCPUs (Intel Xeon).", "Together these used 20 vCPU-minutes."]}}